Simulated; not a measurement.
{"formula": "K2ZrSnTe4", "space_group": "P2/m", "property": "optical response and colour of a metal", "method": {"name": "r²SCAN+rVV10", "program": "dft", "known_error": "In our tests on 21 metals, its reflectance near 633 nm missed the measured one by 4 percentage points in the median, but by 19 to 28 in copper, TiN and AuAl₂, and in an earlier test by 38 in VN."}, "notes": ["The spectrum is that of independent particles, without local fields or spin–orbit coupling. The free electrons' damping isn't calculated, but taken as 0.1 eV. The transitions between bands are smeared by 0.1 eV, and their lifetimes, which would smooth peaks and dips, are left out.", "A reflectance is a flat surface's at normal incidence, and the colour is that of its mirror reflection in daylight. They and ε are means over polarisations. The film is free-standing and has that mean ε, and the sunlight is AM1.5G. The sphere is far smaller than the wavelength, and a value for a range is a mean over photon energy. The dip is the lowest clear local minimum from 390 to 750 nm, and its place is only rough."], "caution": "Some of these results are doubtful; see the notes after them.", "values": {"unscreened_plasma_energy_of_free_electrons_eV": null, "polarisation_of_plasmon_and_onset": "none, as they are those of the mean ε", "lowest_plasmon_eV": null, "interband_onset_eV": 0.73, "reflectance_percent": {"450 nm": 28, "550 nm": 30, "633 nm": 27, "650 nm": 28}, "permittivity_at_633_nm": {"ε1": 6.7, "ε2": 3.8}, "dip_in_reflectance": {"wavelength_nm": 520, "reflectance_percent": 25}, "interband_ε2": {"0.5 eV": 0.24, "0.75 eV": 1.2, "1 eV": 8.4, "1.25 eV": 15, "1.5 eV": 13, "2 eV": 4.1, "3 eV": 3.9, "5 eV": 9.8}, "colour_CIELAB": {"L*": 60, "a*": 1, "b*": 2, "C*": 2}, "sunlight_absorbed_by_an_opaque_piece_percent": 66, "daylight_through_a_10_nm_film_percent": 59, "width_of_hyperbolic_range_eV": 0.0, "absorption_of_a_small_sphere_in_water_um2_per_um3": {"400 to 700 nm": 10, "700 to 1350 nm": 4.3}, "mean_interband_ε2_from_800_to_2500_nm": 8.5}, "structure": {"cell": {"a": 7.79, "b": 4.358, "c": 8.331, "beta": 106.6}, "sites": [["K", "1a", 0, 0, 0], ["K", "1e", 0.5, 0.5, 0], ["Zr", "1f", 0, 0.5, 0.5], ["Sn", "1g", 0.5, 0, 0.5], ["Te", "2m", 0.2198, 0, 0.7009], ["Te", "2n", 0.2444, 0.5, 0.2938]], "relaxed_in": "r²SCAN+rVV10", "starting_structure": "a calculated one from the Alexandria database"}, "ground_state": {"method": "r²SCAN+rVV10", "program": "dft", "energy_above_hull_meV_per_atom": 0, "magnetic_order": "none"}, "notes_on_the_results": {"notes": ["In this method it is a semimetal, whose few free carriers depend on how the Fermi level is smeared. Their plasma energy comes out about 0.3 eV (0.4 along b, 0.4 at 6° from a and 0.1 nearly perpendicular to the ab plane), which is too rough to count as a value, and the plasmon gets none either.", "Up to 8 eV, the mean ε₂ of the transitions between bands has local peaks of 18 at 1.4 eV, 5.8 at 2.2 eV, 5.4 at 2.7 eV and 13 at 3.8 eV. It first reaches 1 at 0.73 eV.", "At 633 nm, depending on the polarisation, the reflectance runs from 25 to 29%, a contrast of 5 points by the unrounded values.", "Between 0.5 and 5 eV, a small sphere of it in water absorbs with its most prominent peak at 2.28 eV, where its cross-section for each volume is 13 μm² per μm³ and ε is 1.2 + 5.9i for the polarisation that absorbs most. By 5 eV that cross-section has risen further, to 55. The sphere's plasmon needs ε₁ near −3.5 and a small ε₂.", "From 4.11 eV to 4.87 eV, ε₁ is negative for one polarisation and positive for another, and that is the widest of several such stretches. But to count as hyperbolic it has to be larger in size than ε₂ in both, and no such range is 0.05 eV wide. Within that stretch it comes nearest at 4.63 eV, where ε is −2.2 + 8.3i along b and 3.9 + 14i nearly perpendicular to the ab plane.", "The remaining notes are on the crystal's structure and ground state.", "The ground state's bands, in r²SCAN+rVV10, touch or overlap only slightly, and that functional can close a real gap."]}, "run_times": {"this_property": ["r²SCAN+rVV10 single point with independent-particle optics (8 atoms, 240 k-points, 120-point k-mesh for the optics, 132 bands, k·p interpolation between the k-points): 23 s on 16 vCPUs (AMD EPYC)."]}}